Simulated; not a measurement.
{"conductor": "Ir (fcc)", "grain_boundary": "asymmetric 35.4° boundary (1 -4 1)/(-11 -4 5) (Σ27)", "guest": "C", "series": ["One C atom in each repeat of the asymmetric 35.4° boundary (1 -4 1)/(-11 -4 5) (Σ27) of Ir (fcc)"], "method_of_the_energies": "Plane-wave PAW DFT in our DFT code, at 0 K, without vibrations or spin–orbit coupling. The periodic cell has 200 atoms, and two boundaries about 15 Å apart, which an inversion makes alike. r²SCAN relaxed its atoms (to 0.015 eV/Å, on a coarser mesh, and without the program's test for saddles) and its third vector. The energies are single points on a mesh of 22 k-points in the whole zone, in a single layer along the normal, with a Gaussian smearing of 0.15 eV extrapolated to none, and with the search for lower electronic states on. Those in PBEsol and RPBE are on r²SCAN's structures, scaled evenly to each method's own bulk volume. The plane waves fade out smoothly around 570 eV in r²SCAN, 510 eV in PBEsol and 510 eV in RPBE. The segregation energy is the cost of moving the guest to the boundary from the perfect crystal, so a negative one favours the boundary. In the perfect crystal the guest has the lowest of 3 forms that r²SCAN relaxed, in holes that a learned potential proposed or in an atom's place. That cell is fixed, and has 144 sites and 70 k-points. Any of the host's atoms that are gained or lost count at the bulk's energy. The clean boundary has the same cutoffs and k-points.", "method_of_the_resistance": "Landauer transmission at zero bias between two semi-infinite perfect crystals, from plane-wave PAW DFT in our DFT code, in r²SCAN, PBEsol, LAK (the meta-GGA of Lebeda, Aschebrock and Kümmel) and PBEsol+SOC (with spin–orbit coupling), all on one structure. The junction's potential comes from a slab of 298 atoms, with about 15 Å or more of each crystal, k-points that span 38 Å or more, a Gaussian smearing of 0.1 eV and no search for lower electronic states. Each crystal's potential comes from a bulk run of its own. The plane waves fade out smoothly around 570 eV in r²SCAN, 510 eV in PBEsol, 570 eV in LAK and 510 eV in PBEsol+SOC. The conductance per area, G, is averaged over the electrons' energies at 300 K, with the atoms at rest, and is summed over 50 inequivalent k-points in r²SCAN, on a fixed mesh of 12×8. With G₁ and G₂ the perfect crystals' ballistic conductances, the specific resistance is 1/G − (1/G₁ + 1/G₂)/2, a formula that takes the arriving electrons' directions to be randomised. 1 fΩ m² is 10⁻¹⁵ Ω m². The junction is one boundary of the periodic cell, cut midway to the next on each side, and not relaxed again. The program's second, refined self-consistent run was left out.", "structure_found_by": "The clean boundary is the lowest that r²SCAN relaxed after a search on learned potentials. The learned potential PET-MAD relaxed one C atom in each of 173 of the boundary's holes, which gave 148 unlike sites that lie within 4 Å of its plane and beside a disturbed atom. This series takes that potential's three lowest, and others spread evenly over its ranks. This one was number 18 from the lowest, and r²SCAN relaxed it, with no annealing. The guests repeat with the cell.", "tests": "For three lone O and C atoms at such boundaries in Ru and Cu, finer meshes at the boundary changed the segregation energy by at most 0.025 eV (2.5%). A finer sum over k-points, with 15 Å of each crystal in place of 11, changed the added resistance by at most 3% of itself. Thicker grains weren't tested with a guest. Without one, grains about 1.7 times as thick changed the resistance by 7% in MoSi2, by 4% in Cu and by under 2% in seven other conductors. On 15 ordered grain boundaries in 11 conductors, 25 Å of each crystal in the slab changed the resistance by at most 0.5%. As a second code, SIESTA with TBtrans repeated 21 of our smaller general boundaries and faults in PBEsol, on the same structures and by the same formula. Of those, 9 had guests, and all were drawn at random. Our DFT code's whole resistance differed from SIESTA's by a median 0.9%, and by at most 19%.", "lab_check": "We found no usable measurement of what a known amount of an impurity adds to a boundary's resistance. On elemental metals' clean boundaries this method missed its lab check, as in earlier studies, since real polycrystals resisted up to several times as much. These energies haven't been compared with measurements.", "geometry": {"chosen": "At random, from the boundaries with unlike planes on the two sides that fit a small periodic cell, are turned by over 15° and lie over 10° from a symmetric one, leaving out those near Σ3 to Σ11. It stands for a general boundary, but isn't a draw from a real film's.", "lower grain": {"plane": "(1 -4 1)", "along_x": "[1 0 -1]"}, "upper grain": {"plane": "(-11 -4 5)", "along_x": "[1 -4 -1]"}, "disorientation_deg": 35.4, "that_smallest_equivalent_rotation's_axis_from_the_boundary's_normal_deg": 18, "sigma": 27, "largest_strain_of_either_grain_in_the_plane_percent": 0.0, "r²SCAN_lattice_constants_A": [3.845, 3.845, 3.845]}, "guests_per_nm2": 1.06, "segregation_energy_eV": {"r²SCAN": -1.78, "PBEsol": -1.6, "RPBE": -1.53}, "resistance": {"r²SCAN": {"specific_resistance_fOhm_m2": 0.633, "conductance_per_fOhm_m2": 0.8893, "perfect_crystal's_ballistic_conductance_per_fOhm_m2": {"lower grain": 2.06, "upper grain": 2.02}, "percent_of_channels_reflected": {"lower grain": 56.7, "upper grain": 55.9}, "percent_that_must_reflect_for_want_of_a_channel_at_the_same_wavevector_of_this_cell": {"lower grain": 5.0, "upper grain": 3.0}, "change_in_the_resistance_on_every_other_k_point_percent": 1.2}, "PBEsol": {"specific_resistance_fOhm_m2": 0.622, "conductance_per_fOhm_m2": 0.901, "perfect_crystal's_ballistic_conductance_per_fOhm_m2": {"lower grain": 2.07, "upper grain": 2.03}, "percent_of_channels_reflected": {"lower grain": 56.4, "upper grain": 55.7}, "percent_that_must_reflect_for_want_of_a_channel_at_the_same_wavevector_of_this_cell": {"lower grain": 5.0, "upper grain": 3.0}, "change_in_the_resistance_on_every_other_k_point_percent": 0.9}, "LAK": {"specific_resistance_fOhm_m2": 0.66, "conductance_per_fOhm_m2": 0.8624, "perfect_crystal's_ballistic_conductance_per_fOhm_m2": {"lower grain": 2.02, "upper grain": 1.98}, "percent_of_channels_reflected": {"lower grain": 57.3, "upper grain": 56.5}, "percent_that_must_reflect_for_want_of_a_channel_at_the_same_wavevector_of_this_cell": {"lower grain": 5.0, "upper grain": 3.0}, "change_in_the_resistance_on_every_other_k_point_percent": 1.5}, "PBEsol+SOC": {"specific_resistance_fOhm_m2": 0.657, "conductance_per_fOhm_m2": 0.8515, "perfect_crystal's_ballistic_conductance_per_fOhm_m2": {"lower grain": 1.94, "upper grain": 1.93}, "percent_of_channels_reflected": {"lower grain": 56.1, "upper grain": 55.8}, "percent_that_must_reflect_for_want_of_a_channel_at_the_same_wavevector_of_this_cell": {"lower grain": 4.0, "upper grain": 3.0}, "change_in_the_resistance_on_every_other_k_point_percent": 0.0}}, "its_range_across_methods_as_percent_of_their_mean": 5.9, "resistivity_that_one_such_boundary_across_a_line_every_10_nm_would_add_uOhm_cm": {"r²SCAN": 6.33, "PBEsol": 6.22, "LAK": 6.6, "PBEsol+SOC": 6.57}, "the_clean_boundary": {"r²SCAN_energy_J_m2": 1.98, "specific_resistance_fOhm_m2": {"r²SCAN": 0.622, "PBEsol": 0.611, "LAK": 0.649, "PBEsol+SOC": 0.649}}, "added_resistance": {"fOhm_m2": {"r²SCAN": 0.011, "PBEsol": 0.012, "LAK": 0.011, "PBEsol+SOC": 0.008}, "as_percent_of_the_clean": {"r²SCAN": 1.8, "PBEsol": 1.9, "LAK": 1.7, "PBEsol+SOC": 1.2}, "agreement": "It's within our margin of 1.5% in some of the methods.", "fOhm_m2_on_every_other_k_point": {"r²SCAN": 0.01, "PBEsol": 0.01, "LAK": 0.009, "PBEsol+SOC": 0.007}}, "the_boundary": {"about": "In r²SCAN, against the perfect crystal with as many atoms. An atom is disturbed if its dozen or so nearest neighbours lie, as a root mean square, over 0.27 Å from their places on either side. Those counts, the distances and the holes are of the host's atoms alone. A guest's neighbours reach to 1.25 times its shortest bond to another element, allowing for the atoms' sizes.", "guests": [{"height_over_the_boundary's_plane_A": -1.5, "neighbours_A": [["Ir", 1.93], ["Ir", 1.98], ["Ir", 1.99], ["Ir", 2.01]], "Voronoi_volume_A3": 11.1, "Bader_charge_e": -0.51}], "the_guest_in_the_bulk": {"sort": "an added atom", "neighbours_A": [["Ir", 2.03], ["Ir", 2.03], ["Ir", 2.03], ["Ir", 2.03], ["Ir", 2.03], ["Ir", 2.03]], "Voronoi_volume_A3": 8.4, "Bader_charge_e": -0.67}, "farthest_that_a_host_atom_moved_A": 0.37, "with_the_guests": {"repeat's_area_A2": 94.1, "excess_volume_A3_per_A2": 0.46, "disturbed_atoms_per_nm2": 39.3, "thickness_of_their_layer_A": 6.7, "change_in_pairs_within_3.28_A_per_nm2": {"Ir–Ir": -28.7}, "shortest_distances_A": {"Ir–Ir": {"here": 2.51, "in_the_bulk": 2.72}}, "roomiest_hole's_distance_to_its_atoms_A": {"here": 2.22, "in_the_bulk": 1.92}}, "clean": {"repeat's_area_A2": 94.1, "excess_volume_A3_per_A2": 0.39, "disturbed_atoms_per_nm2": 39.3, "thickness_of_their_layer_A": 6.6, "change_in_pairs_within_3.28_A_per_nm2": {"Ir–Ir": -24.4}, "shortest_distances_A": {"Ir–Ir": {"here": 2.48, "in_the_bulk": 2.72}}, "roomiest_hole's_distance_to_its_atoms_A": {"here": 2.18, "in_the_bulk": 1.92}}}, "structure": {"repeat_in_the_plane_A": [[8.1564, 0.0, 0.0], [2.7188, 11.5349, 0.0]], "lower_crystal": {"fills_the_heights_below_A": 0.0, "vectors_A": [[-2.7188, 0.0, 0.0], [0.0, -11.5349, 0.0], [1.3594, -4.4858, 0.4531]], "atoms_A": [["Ir", 0.68, 2.243, -0.227]]}, "atoms_between_A": [["Ir", 10.218, 9.3, 0.259], ["Ir", 7.483, 9.307, 0.261], ["Ir", 4.752, 9.307, 0.268], ["Ir", 6.125, 4.787, 0.628], ["Ir", 8.828, 4.813, 0.67], ["Ir", 3.404, 4.802, 0.677], ["Ir", 4.767, 0.316, 1.118], ["Ir", 2.024, 0.305, 1.124], ["Ir", 7.475, 0.319, 1.146], ["Ir", 8.834, 7.391, 1.593], ["Ir", 6.106, 7.385, 1.612], ["Ir", 3.402, 7.389, 1.645], ["Ir", 4.788, 2.858, 1.988], ["Ir", 7.467, 2.868, 1.989], ["Ir", 2.045, 2.864, 1.993], ["Ir", 8.871, 9.913, 2.502], ["Ir", 6.102, 9.926, 2.528], ["Ir", 3.419, 9.957, 2.56], ["Ir", 4.787, 5.462, 2.908], ["Ir", 2.001, 5.453, 2.908], ["Ir", 7.458, 5.474, 2.911], ["Ir", 3.391, 0.938, 3.348], ["Ir", 6.114, 0.949, 3.416], ["Ir", 0.735, 0.93, 3.47], ["Ir", 7.484, 8.012, 3.911], ["Ir", 2.027, 8.002, 3.922], ["Ir", 4.771, 8.03, 3.979], ["Ir", 3.442, 3.537, 4.157], ["Ir", 8.801, 3.542, 4.198], ["Ir", 6.121, 3.517, 4.279], ["Ir", 7.501, 10.56, 4.662], ["Ir", 10.206, 10.56, 4.767], ["Ir", 4.747, 10.582, 4.95], ["Ir", 3.395, 6.074, 5.062], ["Ir", 8.802, 6.079, 5.223], ["C", 0.912, 1.833, 5.231], ["Ir", 6.158, 6.098, 5.24], ["Ir", 4.594, 1.647, 5.551], ["Ir", 7.231, 1.553, 5.919], ["Ir", 6.118, 8.61, 6.242], ["Ir", 2.014, 4.001, 6.265], ["Ir", 3.276, 8.474, 6.313], ["Ir", 4.751, 4.123, 6.436], ["Ir", 7.39, 4.241, 6.618], ["Ir", 8.85, 9.705, 6.746], ["Ir", 1.94, 1.341, 6.791], ["Ir", 6.75, 11.161, 7.0], ["Ir", 9.115, 7.318, 7.483], ["Ir", 3.179, 5.892, 7.56], ["Ir", 4.524, 10.304, 7.785], ["Ir", 7.73, 0.222, 7.985], ["Ir", 5.506, 1.844, 8.031], ["Ir", 3.225, 3.272, 8.387], ["Ir", 6.867, 6.286, 8.442], ["Ir", 9.119, 4.806, 8.51], ["Ir", 4.667, 7.796, 8.62], ["Ir", 2.326, 9.246, 8.812], ["Ir", 8.222, 10.76, 9.043], ["Ir", 3.271, 0.75, 9.202], ["Ir", 0.974, 2.17, 9.279], ["Ir", 6.873, 3.748, 9.351], ["Ir", 4.626, 5.23, 9.601], ["Ir", 2.316, 6.748, 9.807], ["Ir", 8.182, 8.209, 9.872], ["Ir", 5.971, 9.706, 10.067], ["Ir", 3.7, 11.175, 10.186], ["Ir", 6.872, 1.186, 10.327], ["Ir", 4.638, 2.66, 10.534], ["Ir", 2.332, 4.138, 10.699], ["Ir", 8.222, 5.673, 10.831], ["Ir", 5.975, 7.136, 10.909], ["Ir", 3.705, 8.626, 11.104], ["Ir", 9.589, 10.12, 11.262], ["Ir", 4.624, 0.09, 11.439], ["Ir", 2.332, 1.571, 11.578], ["Ir", 8.217, 3.074, 11.682], ["Ir", 5.974, 4.583, 11.851], ["Ir", 3.701, 6.075, 12.012], ["Ir", 9.576, 7.583, 12.194], ["Ir", 7.321, 9.066, 12.312], ["Ir", 5.063, 10.555, 12.471], ["Ir", 8.231, 0.515, 12.611], ["Ir", 5.985, 2.017, 12.773], ["Ir", 3.705, 3.505, 12.926], ["Ir", 1.423, 5.005, 13.068], ["Ir", 7.322, 6.506, 13.233], ["Ir", 5.065, 7.991, 13.36], ["Ir", 2.803, 9.49, 13.523], ["Ir", 8.691, 10.985, 13.679], ["Ir", 3.696, 0.952, 13.831], ["Ir", 1.42, 2.445, 13.968], ["Ir", 7.334, 3.938, 14.145], ["Ir", 5.067, 5.424, 14.27], ["Ir", 2.789, 6.927, 14.41], ["Ir", 8.688, 8.429, 14.6], ["Ir", 6.42, 9.915, 14.74], ["Ir", 4.154, 11.407, 14.869], ["Ir", 7.328, 1.376, 15.042], ["Ir", 5.066, 2.866, 15.192], ["Ir", 2.797, 4.355, 15.327]], "upper_crystal": {"fills_the_heights_above_A": 15.414, "vectors_A": [[8.1564, 0.0, 0.0], [2.7188, 11.5349, 0.0], [-2.2657, 1.4953, 0.151]], "atoms_A": [["Ir", 2.795, 4.364, 15.338]]}}, "run_times": ["relaxations of the guest in the boundary's holes, on the learned potential PET-MAD (200 atoms): 904 s on 32 vCPUs (AMD EPYC).", "r²SCAN relaxation of the boundary with its guest, in our DFT code (200 atoms): 19 s on one H100.", "r²SCAN relaxation of the clean boundary, in our DFT code (198 atoms): 70 s on 32 vCPUs (AMD EPYC).", "relaxations of the guest in the perfect crystal's holes, on the learned potential PET-MAD (145 atoms): 71 s on 32 vCPUs (AMD EPYC).", "r²SCAN relaxation of the guest in the perfect crystal, in our DFT code, 3 runs (144 to 145 atoms): 13 to 32 s each on one H200.", "r²SCAN single point of the perfect supercell, in our DFT code, 2 runs (144 atoms): 12 to 70 s each on one H200.", "r²SCAN single point of the guest in the perfect crystal, in our DFT code (145 atoms): 108 s on one H200.", "PBEsol relaxation of the bulk, in our DFT code (1 atoms): 6 s on 16 vCPUs (AMD EPYC).", "PBEsol single point of the guest in the perfect crystal, in our DFT code (145 atoms): 63 s on one H200.", "PBEsol single point of the perfect supercell, in our DFT code (144 atoms): 47 s on one H200.", "RPBE relaxation of the bulk, in our DFT code (1 atoms): 9 s on 16 vCPUs (AMD EPYC).", "RPBE single point of the guest in the perfect crystal, in our DFT code (145 atoms): 61 s on one H200.", "RPBE single point of the perfect supercell, in our DFT code (144 atoms): 40 s on one H200.", "r²SCAN single point of the bicrystal with its guests, in our DFT code (200 atoms): 91 s on one H100.", "r²SCAN single points of the grains' perfect crystals, in our DFT code (1 atoms): 15 s on one H200.", "PBEsol single point of the bicrystal with its guests, in our DFT code (200 atoms): 1,497 s on 32 vCPUs (AMD EPYC 9755).", "PBEsol single points of the grains' perfect crystals, in our DFT code (1 atoms): 12 s on one H100.", "RPBE single point of the bicrystal with its guests, in our DFT code (200 atoms): 696 s on 32 vCPUs (AMD EPYC).", "RPBE single points of the grains' perfect crystals, in our DFT code (1 atoms): 11 s on one H100.", "r²SCAN single point of the bicrystal, in our DFT code (198 atoms): 78 s on one H200.", "PBEsol single point of the bicrystal, in our DFT code (198 atoms): 35 s on one H100.", "RPBE single point of the bicrystal, in our DFT code (198 atoms): 37 s on one H100.", "r²SCAN transmission in our DFT code, 2 runs (297 to 298 atoms): 262 to 299 s each on one H100.", "PBEsol transmission in our DFT code, 2 runs (297 to 298 atoms): 214 to 238 s each on one H100.", "LAK transmission in our DFT code, 2 runs (297 to 298 atoms): 265 to 273 s each on one H100.", "transmission in our DFT code, with no result as it ran out of memory, 2 runs: 152 to 172 s each on one H100.", "PBEsol+SOC transmission in our DFT code, in which at least one calculation stopped for want of memory, 2 runs: 3 to 10 s each on 32 vCPUs (AMD EPYC, Intel Xeon).", "PBEsol+SOC transmission in our DFT code, 2 runs (297 to 298 atoms): 2,487 to 2,996 s each on one H100.", "r²SCAN relaxation of the boundary with its guests taken out again, in our DFT code (198 atoms): 350 s on 32 vCPUs (AMD EPYC)."]}